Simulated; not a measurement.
{"series": "Loss of X from Ru(CO)2X2 as a radical, in the gas", "what_changes": "the ligand X", "about": "These values are gathered from the members' own records, and the series may have further members that aren't given here. A pair of members is compared in the methods that have both. The methods disagree on it if two put it in opposite orders, each by more than any stated margin, and it's otherwise too close to tell if one is within that margin. Signs are counted likewise. A percentage is null where the mean size is within the margin. Agreement between methods doesn't show that they're right.", "quantities": [{"quantity": "the reaction's enthalpy at 298 K, in kJ/mol", "methods_and_checks": ["Single points, in Gaussian bases, on PBE0-D3(BJ) structures, with shared vibrational and spin–orbit terms. CCSD(T) is in a triple-zeta basis, with MP2's correction to quadruple zeta. A member may never have been made. The check that follows covers only the members that are marked as within it. On 30 measured transition metals' bond enthalpies (nearly all to F, Cl or methyl, and none of them to Zr or Hf), ωB97M-V is off by a mean of 18 kJ/mol (4.8%), and passes the marks that were set beforehand."], "members": [{"member": "Ru(allyl)2(CO)2 (X = allyl, allyl)", "note": "The reaction energy by ωB97M(2) lies 43 kJ/mol outside the range of ωB97M-V, PBE0-D3(BJ) and r²SCAN-D4. Either side may be wrong, as where one determinant describes a species badly. The DFT code warned of allyl in CCSD(T) (reference not lowest), so that method's value is less sure.", "ωB97M-V": 238.2, "PBE0-D3(BJ)": 227.6, "r²SCAN-D4": 221.9, "ωB97M(2)": 281.6, "CCSD(T)": 262.6}, {"member": "Ru(acac)2(CO)2 (X = acac, acetylacetonato)", "ωB97M-V": 309.4, "PBE0-D3(BJ)": 295.1, "r²SCAN-D4": 317.4, "ωB97M(2)": 335.0, "CCSD(T)": 319.3}, {"member": "Ru(hfac)2(CO)2 (X = hfac, hexafluoroacetylacetonato)", "ωB97M-V": 336.8, "PBE0-D3(BJ)": 322.2, "r²SCAN-D4": 343.7, "ωB97M(2)": 361.7}, {"member": "Ru(thd)2(CO)2 (X = thd, 2,2,6,6-tetramethyl-3,5-heptanedionato)", "ωB97M-V": 332.5, "PBE0-D3(BJ)": 315.2, "r²SCAN-D4": 334.5, "ωB97M(2)": 357.8}, {"member": "Ru(Me-amd)2(CO)2 (X = Me-amd, N,N'-dimethylacetamidinato)", "note": "The DFT code warned of Me-amd in CCSD(T) (reference not lowest), so that method's value is less sure.", "ωB97M-V": 296.3, "PBE0-D3(BJ)": 287.0, "r²SCAN-D4": 290.0, "ωB97M(2)": 330.3, "CCSD(T)": 317.5}, {"member": "Ru(iPr-amd)2(CO)2 (X = iPr-amd, N,N'-diisopropylacetamidinato)", "ωB97M-V": 319.8, "PBE0-D3(BJ)": 302.6, "r²SCAN-D4": 304.8, "ωB97M(2)": 350.2}, {"member": "Ru(tBu-amd)2(CO)2 (X = tBu-amd, N,N'-di-tert-butylacetamidinato)", "ωB97M-V": 321.1, "PBE0-D3(BJ)": 297.9, "r²SCAN-D4": 299.4, "ωB97M(2)": 349.8}], "agreement": {"margin": 4.0, "all methods": {"on_each_member's_sign": {"agree": 7, "disagree": 0}, "on_each_pair's_order": {"agree": 16, "disagree": 2, "too_close_to_tell": 3}}, "PBE0-D3(BJ) against ωB97M-V": {"on_each_member's_sign": {"agree": 7, "disagree": 0}, "on_each_pair's_order": {"agree": 19, "disagree": 0, "too_close_to_tell": 2}, "mean_difference": -15.2, "mean_absolute_difference_as_percent_of_the_mean_size": 4.9, "mean_absolute_difference_in_changes_between_members_as_percent_of_their_mean_size": 15.3}, "r²SCAN-D4 against ωB97M-V": {"on_each_member's_sign": {"agree": 7, "disagree": 0}, "on_each_pair's_order": {"agree": 18, "disagree": 2, "too_close_to_tell": 1}, "mean_difference": -6.06, "mean_absolute_difference_as_percent_of_the_mean_size": 3.5, "mean_absolute_difference_in_changes_between_members_as_percent_of_their_mean_size": 40.1}, "ωB97M(2) against ωB97M-V": {"on_each_member's_sign": {"agree": 7, "disagree": 0}, "on_each_pair's_order": {"agree": 19, "disagree": 0, "too_close_to_tell": 2}, "mean_difference": 30.3, "mean_absolute_difference_as_percent_of_the_mean_size": 9.9, "mean_absolute_difference_in_changes_between_members_as_percent_of_their_mean_size": 20.5}, "CCSD(T) against ωB97M-V": {"on_each_member's_sign": {"agree": 3, "disagree": 0}, "on_each_pair's_order": {"agree": 2, "disagree": 0, "too_close_to_tell": 1}, "mean_difference": 18.5, "mean_absolute_difference_as_percent_of_the_mean_size": 6.6, "mean_absolute_difference_in_changes_between_members_as_percent_of_their_mean_size": 20.4}}}]}